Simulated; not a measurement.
{"formula": "MnSeO3", "space_group": "P2_1/c", "property": "electric field gradients and quadrupole couplings", "method": {"name": "r²SCAN+U (U = 1.7 eV on Mn)", "program": "dft", "known_error": "In our tests on 74 crystals, none a known magnet or with a U, 83 quadrupole couplings lay typically 10% from the measured ones, but small ones can be far off, and in four salts with nearly degenerate d orbitals Fe's Mössbauer splittings were mostly 1.6 to 3 times too large."}, "notes": ["The gradients are for atoms at rest. Vzz is the tensor's principal value of largest size. A coupling is the size of eQVzz/h, for the isotope's tabulated quadrupole moment Q (Stone, IAEA, INDC(NDS)-0833, 2021). A site's number counts its element's sites in the structure's order.", "The gradients are those of the magnetic state, whose order, uneven filling of the orbitals or slight distortion can give a site a gradient or an asymmetry that the structure's symmetry forbids. Where it makes a site's atoms differ, the largest is given. An NQR line leaves out the hyperfine field of that order, which would split it.", "The remaining notes are on the crystal's structure and ground state.", "A real form can lie above another if it is made at high pressure or temperature. DFT can also misrank two forms, as r²SCAN puts rutile above anatase, and hcp Co above bcc.", "In our tests on oxides, the gap in r²SCAN with a U missed measured ones by 0.5 eV on average, and was about as often too wide as too narrow.", "r²SCAN+U can choose the wrong magnetic order, or give one to a crystal that really has none."], "caution": "The crystal's structure or ground state is in some doubt; see the notes after the results.", "values": {"sites": {"Mn1": {"Vzz_1e21_V_per_m2": 2.75, "asymmetry": 0.28, "Vzz_axis": "along b", "isotope": "55Mn", "quadrupole_coupling_size_MHz": 21.9, "highest_NQR_line_MHz": 6.48}, "Mn2": {"Vzz_1e21_V_per_m2": -2.97, "asymmetry": 0.68, "Vzz_axis": "at 15° to its shortest bond (to O)", "isotope": "55Mn", "quadrupole_coupling_size_MHz": 23.7, "highest_NQR_line_MHz": 6.6}, "Se1": {"Vzz_1e21_V_per_m2": -34.8, "asymmetry": 0.08}, "Se2": {"Vzz_1e21_V_per_m2": -35.2, "asymmetry": 0.06}, "O1": {"Vzz_1e21_V_per_m2": 14.6, "asymmetry": 0.14, "isotope": "17O", "quadrupole_coupling_size_MHz": 9.04, "highest_NQR_line_MHz": 2.7}, "O2": {"Vzz_1e21_V_per_m2": 13.3, "asymmetry": 0.18, "isotope": "17O", "quadrupole_coupling_size_MHz": 8.25, "highest_NQR_line_MHz": 2.46}, "O3": {"Vzz_1e21_V_per_m2": 13.4, "asymmetry": 0.06, "isotope": "17O", "quadrupole_coupling_size_MHz": 8.28, "highest_NQR_line_MHz": 2.48}, "O4": {"Vzz_1e21_V_per_m2": 13.7, "asymmetry": 0.25, "isotope": "17O", "quadrupole_coupling_size_MHz": 8.5, "highest_NQR_line_MHz": 2.52}, "O5": {"Vzz_1e21_V_per_m2": 13.6, "asymmetry": 0.41, "isotope": "17O", "quadrupole_coupling_size_MHz": 8.42, "highest_NQR_line_MHz": 2.45}, "O6": {"Vzz_1e21_V_per_m2": 13.5, "asymmetry": 0.32, "isotope": "17O", "quadrupole_coupling_size_MHz": 8.34, "highest_NQR_line_MHz": 2.45}}}, "structure": {"cell": {"a": 5.269, "b": 8.353, "c": 13.798, "beta": 98.89}, "sites": [["Mn", "4e", 0.0298, 0.2343, 0.2508], ["Mn", "4e", 0.4193, 0.0767, 0.6021], ["Se", "4e", 0.1331, 0.7177, 0.5034], ["Se", "4e", 0.4854, 0.5376, 0.3144], ["O", "4e", 0.0136, 0.2403, 0.8986], ["O", "4e", 0.1157, 0.2474, 0.091], ["O", "4e", 0.2291, 0.0446, 0.7406], ["O", "4e", 0.3087, 0.6082, 0.0016], ["O", "4e", 0.3302, 0.0633, 0.2756], ["O", "4e", 0.3567, 0.7244, 0.322]], "relaxed_in": "r²SCAN+U (U = 1.7 eV on Mn)", "starting_structure": "a measured one from the Crystallography Open Database"}, "ground_state": {"method": "r²SCAN+U", "program": "dft", "energy_above_hull_meV_per_atom": 6, "magnetic_order": "antiferromagnetic"}, "notes_on_the_results": {"notes": ["By Löwdin's projections, Mn1's d orbitals hold 5.20 electrons, and dxy + dx²−y² − (dxz + dyz)/2 − dz² is +0.02, with z along the axis of Vzz; Mn2's d orbitals hold 5.20 electrons, and dxy + dx²−y² − (dxz + dyz)/2 − dz² is −0.01, with z along the axis of Vzz. These counts move charge from anions to cations, so they compare only between sites with like neighbours, and to about 0.03 electron. A positive imbalance makes Vzz more positive, but uneven p orbitals, which aren't counted, often outweigh it.", "The remaining notes are on the crystal's structure and ground state.", "The crystal lies 6 meV per atom above another structure of this formula, a measured one (COD 7008301) in space group P2_1/c too but with its atoms arranged differently."]}, "run_times": {"this_property": ["r²SCAN+U single point with electric field gradients (40 atoms, 72 k-points, spin-polarised): 2.0 min on 16 vCPUs (AMD EPYC).", "r²SCAN+U single point (40 atoms, 72 k-points, spin-polarised): 2.7 min on 16 vCPUs (AMD EPYC).", "Together these used 76 vCPU-minutes."]}}